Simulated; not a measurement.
{"formula": "Ba2CoUO6", "space_group": "Fm-3m", "property": "electric field gradients and quadrupole couplings", "method": {"name": "r²SCAN+U (U = 2.3 eV on Co and 1 eV on uranium)", "program": "dft", "known_error": "In our tests on 74 crystals, none a known magnet or with a U, 83 quadrupole couplings lay typically 10% from the measured ones, but small ones can be far off, and in four salts with nearly degenerate d orbitals Fe's Mössbauer splittings were mostly 1.6 to 3 times too large."}, "notes": ["The gradients are for atoms at rest. Vzz is the tensor's principal value of largest size. A coupling is the size of eQVzz/h, for the isotope's tabulated quadrupole moment Q (Stone, IAEA, INDC(NDS)-0833, 2021).", "Spin–orbit coupling is left out, which can move the gradients at and beside U. In our tests it moved some heavy elements' by next to nothing, and Bi's in Bi₂Se₃ by over half.", "The gradients are those of the magnetic state, whose order, uneven filling of the orbitals or slight distortion can give a site a gradient or an asymmetry that the structure's symmetry forbids. Where it makes a site's atoms differ, the largest is given. An NQR line leaves out the hyperfine field of that order, which would split it.", "The remaining notes are on the crystal's structure and ground state.", "In our tests on oxides, the gap in r²SCAN with a U missed measured ones by 0.5 eV on average, and was about as often too wide as too narrow.", "With spin–orbit coupling a gap in r²SCAN+U is usually too narrow, so it needn't be nearer the real one than the gap without.", "r²SCAN+U can choose the wrong magnetic order, or give one to a crystal that really has none."], "caution": "The crystal's structure or ground state is in some doubt; see the notes after the results.", "values": {"sites": {"Ba": {"Vzz_1e21_V_per_m2": 0.38, "asymmetry": 0.01, "isotope": "137Ba", "quadrupole_coupling_size_MHz": 2.17, "highest_NQR_line_MHz": 1.09}, "Co": {"Vzz_1e21_V_per_m2": 9.65, "asymmetry": 0.0, "isotope": "59Co", "quadrupole_coupling_size_MHz": 98.0, "highest_NQR_line_MHz": 21.0}, "U": {"Vzz_1e21_V_per_m2": null}, "O": {"Vzz_1e21_V_per_m2": 2.29, "asymmetry": 0.11, "Vzz_axis": "along ⟨100⟩ (along its bonds to Co and U)", "isotope": "17O", "quadrupole_coupling_size_MHz": 1.42, "highest_NQR_line_MHz": 0.425}}}, "structure": {"cell": {"a": 8.395}, "sites": [["Ba", "8c", 0.25, 0.25, 0.25], ["Co", "4a", 0, 0, 0], ["U", "4b", 0.5, 0.5, 0.5], ["O", "24e", 0.252, 0, 0]], "relaxed_in": "r²SCAN+U (U = 2.3 eV on Co and 1 eV on uranium)", "starting_structure": "a calculated one from the Materials Project"}, "ground_state": {"method": "r²SCAN+U", "program": "dft", "energy_above_hull_meV_per_atom": 0, "magnetic_order": "antiferromagnetic"}, "notes_on_the_results": {"notes": ["In 10²¹ V/m², Vzz comes out as −2.3 (asymmetry 0.01) at U. That isn't given as a value, since the f shell may be partly filled, and this calculation can't be relied on for which of its orbitals are filled.", "Among the atoms of O, Vzz lies along 3 different directions.", "By Löwdin's projections, O's p orbital along the axis of Vzz holds 1.58 electrons, and the two across it 1.65 each on average. These counts move charge from anions to cations, so they compare only between sites with like neighbours, and to about 0.03 electron. In our tests an imbalance of under 0.2 electron followed the gradient poorly.", "The remaining notes are on the crystal's structure and ground state.", "The electrons with a U may settle in several states, and this is the lowest that a search found in this cell."]}, "run_times": {"this_property": ["r²SCAN+U single point with electric field gradients (20 atoms, 160 k-points, spin-polarised): 36 s on 16 vCPUs (AMD EPYC).", "r²SCAN+U single point (20 atoms, 160 k-points, spin-polarised): 40 s on 16 vCPUs (AMD EPYC).", "Together these used 20 vCPU-minutes."]}}